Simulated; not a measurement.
{"formula": "Tl2AgGeBr5", "space_group": "Cmc2_1", "property": "orbital make-up of the electronic states", "method": {"name": "r²SCAN+rVV10, with Löwdin's projections of the states", "program": "our DFT code", "known_error": "In our tests on 61 crystals, our DFT code and VASP agreed within 0.05 eV on a centre and 1 point on a share nine times in ten, but another choice of orbitals often changes a share by 10 to 60% of itself, and typically moves a centre by 0.1 eV, or by 0.3 for an early metal's d and 0.7 for a metal's p."}, "notes": ["Our DFT code projects the states on free atoms' orbitals, made orthogonal by Löwdin's method, and our own script averages over energy, so counts and shares are approximate.", "A shell's centre is the mean energy of the middle 80% of its filled states, over all its element's atoms, and its marks are the means around their 10% and 90% points. Its count includes its share of the bonds, so a formally empty shell has one too.", "Energies are from the valence-band top, and states are counted down to −12 eV, or −17 for Tl 6s, Tl 6p, Ge 4s, Ge 4p and Br 4p. A shell may have gaps between its marks, so its centre is a mean and needn't be a level. Weight in a distant band can pull a mark far out, and the centre too.", "The shares of the highest filled and the lowest empty state are means over any states that are degenerate with them. Those within 0.3 eV can differ, since a flatter band nearby can outweigh that state.", "The rest of the states lies in shells that aren't named, such as most elements' outer s, or in no orbital, as between the atoms. Most metals' empty p shells aren't projected on, so their neighbours' counts and shares take in part of that weight.", "These states are calculated without spin–orbit coupling, which would split Br 4p and Tl 6p.", "The remaining notes are on the crystal's structure and ground state.", "r²SCAN+rVV10 puts Cu's and Ag's filled d levels too high, so such a compound's gap is typically 1 to 2 eV too narrow, and can close."], "caution": "The crystal's structure or ground state is in some doubt; see the notes after the results.", "values": {"filled_shells": {"Tl 6s": {"electrons_per_atom": 2.0, "centre_eV": -3.85, "lower_mark_eV": -5.2, "upper_mark_eV": -0.8}, "Tl 6p": {"electrons_per_atom": 0.8, "centre_eV": null, "lower_mark_eV": null, "upper_mark_eV": -1.2}, "Ag 4d": {"electrons_per_atom": 9.9, "centre_eV": -2.23, "lower_mark_eV": -3.5, "upper_mark_eV": -0.6}, "Ge 4s": {"electrons_per_atom": 1.9, "centre_eV": -6.42, "lower_mark_eV": -9.0, "upper_mark_eV": -0.7}, "Ge 4p": {"electrons_per_atom": 1.6, "centre_eV": null, "lower_mark_eV": null, "upper_mark_eV": -2.0}, "Br 4p": {"electrons_per_atom": 5.3, "centre_eV": -2.31, "lower_mark_eV": -4.2, "upper_mark_eV": -0.7}}, "shares_within_0.3_eV_of_the_valence_band_top_percent": {"Br 4p": 60, "Ag 4d": 35, "Tl 6s": 2, "Tl 6p": 1, "the rest": 1}, "shares_within_0.3_eV_of_the_conduction_band_bottom_percent": {"Ge 4p": 61, "Tl 6p": 16, "Br 4p": 10, "Tl 6s": 1, "the rest": 12}, "shares_of_the_highest_filled_state_percent": {"Br 4p": 61, "Ag 4d": 38, "the rest": 1}, "shares_of_the_lowest_empty_state_percent": {"Ge 4p": 63, "Tl 6p": 16, "Br 4p": 6, "Tl 6s": 2, "the rest": 13}}, "structure": {"cell": {"a": 4.235, "b": 18.935, "c": 13.648}, "sites": [["Tl", "4a", 0, 0.1037, 0], ["Tl", "4a", 0, 0.1268, 0.3942], ["Ag", "4a", 0, 0.4352, 0.2315], ["Ge", "4a", 0, 0.2158, 0.6786], ["Br", "4a", 0, 0.0469, 0.6192], ["Br", "4a", 0, 0.2815, 0.0424], ["Br", "4a", 0, 0.3018, 0.3225], ["Br", "4a", 0, 0.3496, 0.6926], ["Br", "4a", 0, 0.4981, 0.9009]], "relaxed_in": "r²SCAN+rVV10", "starting_structure": "a calculated one from the Alexandria database"}, "ground_state": {"method": "r²SCAN+rVV10", "program": "our DFT code", "energy_above_hull_meV_per_atom": 26, "magnetic_order": "none"}, "notes_on_the_results": {"notes": ["Part of Tl 6p lies far down, among the s bands, which pull its lower mark down to −14.7 eV, and can pull its centre too, which comes out at −4.75 eV, so neither is given as a value.", "Part of Ge 4p lies far down, among the s bands, which pull its lower mark down to −13.1 eV, and can pull its centre too, which comes out at −4.24 eV, so neither is given as a value.", "The remaining notes are on the crystal's structure and ground state.", "The crystal's relaxation moved far from the starting structure."]}, "run_times": {"this_property": ["Our DFT code, r²SCAN+rVV10 single point with density of states (18 atoms, 108 k-points, 784-point k-mesh for the density of states): 5.3 min on 16 vCPUs (Intel Xeon)."]}}